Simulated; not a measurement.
{"formula": "RuPdPt4", "space_group": "P4/mmm", "property": "relaxed structure and formation energy", "method": {"name": "r²SCAN", "program": "dft", "known_error": "On alloys and other crystals with few anions or none in our tests, it missed measured formation enthalpies by 0.05 eV per atom and volumes by 1.5% on average. Its competing phases and elements may have used any of our builds. Put on one zero, their energies agreed within 0.13 meV per atom in nine of ten, but about one magnetic run in fifty ended in another state."}, "notes": ["A learned potential took the relaxation's first steps, and DFT finished it. No distortion of lower symmetry was looked for, except any that an order of spins or orbitals brings, so the crystal may be unstable against one.", "The values with spin–orbit coupling rest on a further run, with no atom moved. All the others leave it out.", "The hull is built from a list of measured and predicted phases of these elements, in the same method. Most of those were relaxed by a learned potential and then loosely by DFT, which in a few left the potential's cell as it was.", "In our tests the cohesive energies of 22 transition metals missed by 0.4 eV per atom on average, and a compound carries its elements' errors in proportion.", "The states at the Fermi level are averaged over about 0.1 eV.", "A label such as Pt1 counts that element's sites, in the structure's order.", "The formation energy is relative to hcp Ru, fcc Pd (ferromagnetic in r²SCAN, unlike the real metal; the moments lower that metal by about 10 meV per Pd atom) and fcc Pt.", "Our list of phases has no other structure of this formula, so none was compared."], "structure": {"cell": {"a": 2.749, "c": 11.828}, "sites": [["Ru", "1a", 0, 0, 0], ["Pd", "1d", 0.5, 0.5, 0.5], ["Pt", "2g", 0, 0, 0.3301], ["Pt", "2h", 0.5, 0.5, 0.1578]], "relaxed_in": "r²SCAN", "before_relaxation": {"source": "a calculated one from the Alexandria database", "space_group": "P4/mmm", "cell": {"a": 2.772, "c": 11.937}, "sites": [["Ru", "1a", 0, 0, 0], ["Pd", "1d", 0.5, 0.5, 0.5], ["Pt", "2g", 0, 0, 0.3296], ["Pt", "2h", 0.5, 0.5, 0.158]]}}, "values": {"formation_energy_eV_per_atom": -0.025, "energy_above_hull_meV_per_atom": 7, "cohesive_energy_eV_per_atom": 5.54, "band_gap_eV": 0.0, "states_at_fermi_level_per_eV_per_atom": 1.27, "unenhanced_sommerfeld_coefficient_mJ_per_K2_per_mol_of_atoms": 2.99, "density_g_per_cm3": 18.35, "volume_Å3_per_atom": 14.9, "magnetic_order": "none", "formation_energy_with_spin_orbit_eV_per_atom": -0.023, "band_gap_with_spin_orbit_eV": 0.0, "states_at_fermi_level_with_spin_orbit_per_eV_per_atom": 1.23, "dimensions_of_bonding": 3, "is_polar": false, "nearest_neighbours_Å": {"Ru–Pt": 2.7, "Pd–Pd": 2.75, "Pt–Pt": 2.75}, "neighbours": {"Ru": "8 Pt at 2.70 Å and 4 Ru at 2.75 Å [cuboctahedron]", "Pd": "4 Pd at 2.75 Å and 8 Pt at 2.80 Å [cuboctahedron]", "Pt1": "8 Pt (4 at 2.75 and 4 at 2.82 Å) and 4 Pd at 2.80 Å [cuboctahedron]", "Pt2": "4 Ru at 2.70 Å and 8 Pt (4 at 2.75 and 4 at 2.82 Å) [cuboctahedron]"}, "lowest_mixture_of_other_formulas": [{"formula": "PdPt3", "space_group": "Cmmm", "share_of_atoms": 0.667, "formation_energy_eV_per_atom": -0.03, "structure_is_from": "Alexandria"}, {"formula": "RuPt", "space_group": "P4/nmm", "share_of_atoms": 0.333, "formation_energy_eV_per_atom": -0.037, "structure_is_from": "Alexandria"}], "energy_above_that_mixture_meV_per_atom": 7}, "notes_on_the_results": {"notes": ["No lower state came from starting with parallel or opposed spins."]}, "run_times": {"relaxation_and_ground_state": ["The learned potential PET-MAD, first guess at the structure, which DFT may not use (6 atoms): 14 s on 4 vCPUs (AMD EPYC).", "r²SCAN single point, 21 runs: from 4 s (6 atoms, 400 k-points, light settings) to 25 s (12 atoms, 196 k-points, spin-polarised, light settings) on 4 vCPUs, summing to 4.0 min.", "r²SCAN relaxation (6 atoms, 392 k-points, 4 steps): 9 s on 4 vCPUs (Intel Xeon).", "r²SCAN single point with band energies (6 atoms, 484 k-points, bands at 241 k-points): 29 s on 4 vCPUs (Intel Xeon).", "r²SCAN single point with density of states (6 atoms, 363 k-points, 2,904-point k-mesh for the density of states): 9 s on 4 vCPUs (Intel Xeon).", "r²SCAN+SOC single point with density of states (6 atoms, 363 k-points, 2,904-point k-mesh for the density of states): 22 s on 16 vCPUs (Intel Xeon).", "Together these used 26 vCPU-minutes."]}}